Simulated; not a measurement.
{"reaction": "TiCpH3 → TiCpH2 + H", "what": "Loss of H from (cyclopentadienyl)trihydridotitanium as a radical, in the gas", "ligands": {"Cp": "cyclopentadienyl"}, "about": "Each species is calculated as one uncharged molecule in vacuum, in its lowest form found, whatever its form in a real solid, liquid or vapour. Molecules are chosen to fill series, and some have never been made.", "series": ["Loss of H from MCpH3 as a radical, in the gas", "Loss of X from TiCpX3 as a radical, in the gas", "Loss of H from TiH3Z as a radical, in the gas", "Loss of H from TiHₙCp₄₋ₙ as a radical, in the gas"], "method": {"program": "The DFT code, in Gaussian basis sets, with all electrons and scalar relativity (X2C).", "structures": "Shapes, conformers and spins were searched with the learned potential OrbMol-v2. The lowest few of each spin were then relaxed in PBE0-D3(BJ), which also gave the harmonic vibrations. That used x2c-TZVPPall on C and H, and the energies' basis on other atoms.", "energies": "Single points on those structures, each with a search for lower electronic states, in x2c-TZVPPall (quadruple zeta from K on) with added diffuse functions, and with no counterpoise correction. Open shells are unrestricted, and so is a singlet where that lowers it. Each species has the spin that is lowest in ωB97M-V, which is the main method. ωB97M(2) is a double hybrid. Its second-order term can fail badly for a partly filled d shell, above all in the first row.", "CCSD(T)": "On restricted Hartree–Fock orbitals, in x2c-TZVPPall, plus MP2's change on going to x2c-QZVPPall with added diffuse functions. Hf to Hg instead have cc-pwCVTZ-PP and cc-pwCVQZ-PP, with core potentials. The valence is correlated, with any shells just under it, and the rest is frozen. It isn't extrapolated to a complete basis.", "thermal_terms": "An ideal gas at 1 bar, of rigid rotors with PBE0-D3(BJ)'s unscaled harmonic vibrations. The entropy of modes under about 100 cm⁻¹ is damped by Grimme's formula. Only one conformer counts, so entropies and free energies of floppy molecules are rough. All the methods share these terms, and the spin–orbit shift.", "charges_and_bond_orders": "Intrinsic charges and spin populations come from the DFT code's own form of intrinsic atomic orbitals, and bond orders are Wiberg–Mayer indices in similar orbitals.", "spin_orbit_coupling": "Only degenerate radicals' first-order lowering is counted, from their PBE0 orbitals, or for a free atom from the DFT code's built-in PBE atom."}, "check_against_measurements": "This reaction counts as unchecked, as the check had too few cases like it. On 30 measured transition metals' bond enthalpies (nearly all to F, Cl or methyl, and none of them to Zr or Hf), ωB97M-V is off by a mean of 18 kJ/mol (4.8%), and passes the marks that were set beforehand.", "check_of_the_search": "Of 139 random reactions that were searched again, with 2.5 times the effort and other random starts, 0 of 263 species and 2 of 32 saddles came out over 4 kJ/mol lower. The largest fall in a barrier was 41 kJ/mol (13%). The reaction enthalpies moved by a mean of 0.1 kJ/mol (0.04%). That leaves out 1 whose repeat hadn't ended.", "products_less_reactants": {"enthalpy_at_298_K_kJ_per_mol": {"ωB97M-V": 227.2, "PBE0-D3(BJ)": 224.2, "r²SCAN-D4": 246.8, "ωB97M(2)": 237.3, "CCSD(T)": 245.3}, "its_parts_kJ_per_mol": {"ωB97M-V electronic energy": 242.5, "spin–orbit shift": 0.0, "PBE0-D3(BJ) zero-point energy": -21.7, "heating to 298 K": 6.4}, "ωB97M-V_Gibbs_energy_at_1_bar_kJ_per_mol": {"298 K": 192, "500 K": 168, "700 K": 143}, "D3(BJ)_dispersion's_part_of_PBE0's_value_kJ_per_mol": 3.1}, "the_broken_bond_in_PBE0-D3(BJ)": {"ligand": "H", "distances_Å": {"Ti–H": 1.711}, "bond_order": 0.83, "relaxed_force_constant_N_per_m": 163, "ligand's_intrinsic_charge_e": -0.32, "ligand's_Bader_charge_e": -0.49, "electronic_energy_to_part_the_unrelaxed_fragments_kJ_per_mol": 252, "their_relaxation_afterwards_kJ_per_mol": {"the rest": -12, "the ligand": 0}}, "ceilings_on_the_rate": {"method": "A rough ceiling, as no path was searched: the equilibrium constant, times the rate at which the two products would rejoin if every collision of hard spheres 5 Å across did so, and at most kT/h. A barrier to rejoining, a change of spin or the need to line up makes the real rate lower, perhaps by powers of ten. It's the forward rate alone, in the high-pressure limit, so a small molecule at a reactor's pressure can be far slower, and a surface far faster. The rates aren't checked against measurements, and an error of 10 kJ/mol changes one 8-fold at 300 °C. The methods share their entropies, whose error can be tenfold too, and isn't in the spread.", "200 °C": {"log10_of_the_rate_per_s": {"ωB97M-V": -8.3, "PBE0-D3(BJ)": -8.0, "r²SCAN-D4": -10.5, "ωB97M(2)": -9.4, "CCSD(T)": -10.3}, "spread_across_methods_in_powers_of_ten": 2.5, "in_ωB97M-V": {"set_by": "the products' parting", "ΔH_kJ_per_mol": 229, "log10_of_the_prefactor_of_exp(−ΔH/RT)_per_s": 17.0}}, "300 °C": {"log10_of_the_rate_per_s": {"ωB97M-V": -3.9, "PBE0-D3(BJ)": -3.6, "r²SCAN-D4": -5.7, "ωB97M(2)": -4.8, "CCSD(T)": -5.6}, "spread_across_methods_in_powers_of_ten": 2.1, "in_ωB97M-V": {"set_by": "the products' parting", "ΔH_kJ_per_mol": 230, "log10_of_the_prefactor_of_exp(−ΔH/RT)_per_s": 17.1}}, "400 °C": {"log10_of_the_rate_per_s": {"ωB97M-V": -0.8, "PBE0-D3(BJ)": -0.6, "r²SCAN-D4": -2.3, "ωB97M(2)": -1.6, "CCSD(T)": -2.2}, "spread_across_methods_in_powers_of_ten": 1.8, "in_ωB97M-V": {"set_by": "the products' parting", "ΔH_kJ_per_mol": 231, "log10_of_the_prefactor_of_exp(−ΔH/RT)_per_s": 17.1}}}, "species": [{"species": "TiCpH3", "name": "(cyclopentadienyl)trihydridotitanium", "formula": "C5H8Ti", "spin": "singlet", "starts_relaxed": {"by the learned potential": 24, "by DFT, until clearly higher": 1}, "in_PBE0-D3(BJ)": {"bonds_to_the_centre": [{"ligand": "Cp", "count": 1, "binds": "by 5 of its 5 possible donor atoms", "distances_Å": {"Ti–C": [2.326, 2.326, 2.328, 2.335, 2.338]}, "sum_of_those_bonds'_orders": 1.29, "ligand's_intrinsic_charge_e": -0.2}, {"ligand": "H", "count": 3, "distances_Å": {"Ti–H": 1.71}, "bond_order": 0.83, "relaxed_force_constant_N_per_m": 164, "ligand's_intrinsic_charge_e": -0.31}], "angles_degrees": {"Cp–Ti–H": [107, 108], "H–Ti–H": [110, 111, 113]}, "centre's_charge_e": {"intrinsic": 1.15, "Bader": 1.84}, "dipole_moment_D": 1.97, "highest_filled_level_eV": -7.79, "orbital_gap_eV": 5.79, "zero_point_energy_kJ_per_mol": 269.8, "entropy_at_298_K_J_per_mol_K": 341, "strongest_harmonic_infrared_bands_[cm⁻¹,km/mol]": [[589, 201], [688, 161], [843, 173], [1691, 706], [1731, 291]], "atoms_Å": "Ti 0.000 0.000 0.000; C 0.745 2.145 0.555; C 0.522 1.436 1.753; C 1.430 0.359 1.811; C 2.205 0.390 0.634; C 1.781 1.490 -0.141; H 0.200 3.013 0.220; H -0.247 1.651 2.480; H 1.494 -0.372 2.600; H 2.963 -0.323 0.350; H 2.157 1.751 -1.118; H -1.269 1.015 -0.534; H -0.526 -1.170 1.132; H 0.780 -0.756 -1.322"}}, {"species": "TiCpH2", "name": "(cyclopentadienyl)dihydridotitanium", "formula": "C5H7Ti", "spin": "doublet", "⟨S²⟩_in_ωB97M-V": 0.755, "starts_relaxed": {"by the learned potential": 24, "by DFT, until clearly higher": 1}, "in_PBE0-D3(BJ)": {"bonds_to_the_centre": [{"ligand": "Cp", "count": 1, "binds": "by 5 of its 5 possible donor atoms", "distances_Å": {"Ti–C": [2.314, 2.334, 2.339, 2.365, 2.368]}, "sum_of_those_bonds'_orders": 1.19, "ligand's_intrinsic_charge_e": -0.34}, {"ligand": "H", "count": 2, "distances_Å": {"Ti–H": 1.756}, "bond_order": 0.76, "relaxed_force_constant_N_per_m": 142, "ligand's_intrinsic_charge_e": -0.4}], "angles_degrees": {"Cp–Ti–H": [116], "H–Ti–H": [123]}, "centre's_charge_e": {"intrinsic": 1.14, "Bader": 1.65}, "centre's_intrinsic_spin_population": 1.07, "dipole_moment_D": 2.06, "highest_filled_level_eV": -5.97, "orbital_gap_eV": 3.89, "zero_point_energy_kJ_per_mol": 248.1, "entropy_at_298_K_J_per_mol_K": 344, "strongest_harmonic_infrared_bands_[cm⁻¹,km/mol]": [[182, 252], [651, 174], [823, 120], [1612, 506], [1639, 400]], "atoms_Å": "Ti 0.000 0.000 0.000; C 0.627 2.237 -0.458; C 1.579 1.374 -1.042; C 2.217 0.662 -0.002; C 1.661 1.092 1.223; C 0.677 2.064 0.937; H -0.044 2.894 -0.991; H 1.764 1.257 -2.098; H 2.991 -0.081 -0.123; H 1.920 0.722 2.202; H 0.053 2.567 1.661; H -0.226 -0.987 1.435; H -0.377 -0.567 -1.618"}}, {"species": "H", "name": "hydrogen atom", "formula": "H", "smiles": "[H]", "spin": "doublet", "⟨S²⟩_in_ωB97M-V": 0.75}], "run_times": ["search over shapes, conformers and spins, with the learned potential OrbMol-v2, 2 runs (13 to 14 atoms): 42 to 44 s each on 4 vCPUs (AMD EPYC).", "PBE0-D3(BJ) relaxations and vibrations, in the DFT code (14 atoms): 147 s on 8 vCPUs (AMD EPYC).", "single points in four functionals, with PBE0's charges and bond orders, in the DFT code (14 atoms): 154 s on 8 vCPUs (AMD EPYC).", "PBE0-D3(BJ) relaxations and vibrations, in the DFT code, 2 runs (1 to 13 atoms): 4 to 663 s each on 4 vCPUs (AMD EPYC, Intel Xeon).", "single points in four functionals, with PBE0's charges and bond orders, in the DFT code, 2 runs (1 to 13 atoms): 7 to 425 s each on 4 vCPUs (AMD EPYC, Intel Xeon).", "CCSD(T) in a triple-zeta basis, and MP2 in a quadruple-zeta one, in the DFT code, 2 runs (13 to 14 atoms): 87 to 713 s each on 16 vCPUs (AMD EPYC).", "CCSD(T) in a triple-zeta basis, and MP2 in a quadruple-zeta one, in the DFT code (1 atoms): 2 s on 4 vCPUs (AMD EPYC).", "PBE0-D3(BJ) single points of the two unrelaxed fragments, in the DFT code (13 atoms): 19 s on 4 vCPUs (AMD EPYC)."]}